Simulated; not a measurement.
{"formula": "KOsO4", "space_group": "I4_1/a", "property": "effective masses", "method": {"name": "r²SCAN without spin–orbit coupling or phonons, as the bare bands' conductivity masses, averaged over each edge's carriers at 300 K", "program": "The DFT code and BoltzTraP2 26.3.1"}, "notes": ["A carrier's mass is the harmonic mean over directions.", "The distance to the next band is the least at one k-point, among the states within 0.1 eV of the edge.", "Spin–orbit coupling on its heavy atoms can change the masses markedly.", "The moments are held in their order, which a real crystal may have lost at 300 K. Another order, even of nearly the same energy, can halve or double a heavy mass.", "Values are capped at 50 mₑ. A heavier mass is only rough, and the interpolation's noise can make it far too light.", "Coordinates of k are in the reciprocal axes of the conventional cell.", "The remaining notes are on the crystal's structure and ground state.", "r²SCAN can choose the wrong magnetic order, or give one to a crystal that really has none."], "caution": "Some of these results are doubtful; see the notes after them.", "structure": {"origin_choice": 2, "cell": {"a": 5.718, "c": 12.458}, "sites": [["K", "4a", 0, 0.25, 0.125], ["Os", "4b", 0, 0.25, 0.625], ["O", "16f", 0.1315, 0.0244, 0.697]], "relaxed_in": "r²SCAN", "starting_structure": "a calculated one, made by putting other elements into a structure from the Materials Project or the Crystallography Open Database and relaxing it with the learned potential PET-OMat"}, "values": {"electron_mass_mₑ": 5.7, "electron_masses_by_direction_mₑ": {"in the ab plane": 3.9, "along c": "over 50"}, "electron_density_of_states_mass_mₑ": 7.6, "effective_density_of_conduction_states_at_300_K_per_cm3": 5.3e+20, "conduction_bottom_at": "near k = (0, 0, 0.44)", "distance_to_the_next_conduction_band_of_its_spin_eV": 0.26, "hole_mass_mₑ": 21, "hole_masses_by_direction_mₑ": {"in the ab plane": 14, "along c": "over 50"}, "hole_density_of_states_mass_mₑ": 29, "effective_density_of_valence_states_at_300_K_per_cm3": 4e+21, "valence_top_at": "near k = (0.5, 0.27, 0.06)", "distance_to_the_next_valence_band_of_its_spin_eV": 2.95}, "ground_state": {"method": "r²SCAN", "program": "dft", "energy_above_hull_meV_per_atom": 0, "magnetic_order": "antiferromagnetic"}, "notes_on_the_results": {"notes": ["Electrons, whose edge lies at a point near k = (0, 0, 0.44): 3.86 mₑ in the ab plane and 250 along c, with a harmonic mean of 5.74. Their density-of-states mass, with all bands and valleys, is 7.63 mₑ. At the edge's own wavevector, the next band of its spin lies 0.36 eV higher. Among the states within 0.1 eV of the edge, that vertical distance falls to about 0.26 eV.", "Holes, whose edge lies at a point near k = (0.5, 0.27, 0.06): 13.9 mₑ in the ab plane and 840 along c, with a harmonic mean of 20.6. Their density-of-states mass, with all bands and valleys, is 29.4 mₑ. At the edge's own wavevector, the next band of its spin lies 3.13 eV lower. Among the states within 0.1 eV of the edge, that vertical distance falls to about 2.95 eV.", "HSE06 puts the conduction bottom at Γ, so the electrons' masses may differ from these.", "The gap of these bands, 0.51 eV, is well under HSE06's, 1.79, but HSE06 can overstate the gaps of such compounds, so either may be the nearer.", "The real crystal may be a metal, without these band edges.", "The remaining notes are on the crystal's structure and ground state.", "Where a spin is spread over several atoms, as here, the gap in r²SCAN was typically about half of HSE06's in our tests."], "on_the_method": {"known_error": "We have no test on magnets or on bands as narrow as its electrons' and holes', whose masses depend strongly on the functional, and whose real carriers often hop as small polarons."}}, "run_times": {"this_property": ["r²SCAN single point with band energies, 5 runs (12 atoms, 200 k-points, spin-polarised): from 12 s (bands at 2 k-points) to 51 s (bands at 320 k-points) on 16 vCPUs, summing to 2.1 min.", "BoltzTraP2, band interpolation and Boltzmann transport (12 atoms, 6 bands, 216 irreducible k-points): 3 s on 4 vCPUs (AMD EPYC).", "Together these used 34 vCPU-minutes."]}}